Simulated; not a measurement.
{"series": "Fe on C's site in 4H-SiC, at each charge, as a scatterer of heat", "what_changes": "the charge", "about": "These values are gathered from the members' own records, and the series may have further members that aren't given here. A pair of members is compared in the methods that have both. The methods disagree on it if two put it in opposite orders, each by more than any stated margin, and it's otherwise too close to tell if one is within that margin. Signs are counted likewise. A percentage is null where the mean size is within the margin. Agreement between methods doesn't show that they're right.", "quantities": [{"quantity": "the thermal resistivity that 1e20 defects per cm³ add at 300 K, in m K/kW", "methods_and_checks": ["Each value is from VASP's force constants in that method, our T-matrix for one defect, and phono3py's Boltzmann equation, with our own sum over the three lowest branches. HSE06 and PBEsol take part of their force constants from r²SCAN, so the three aren't independent. Scattering by free carriers is left out, and for dopants that give them the measured added resistivity is typically four times r²SCAN's. For other impurities r²SCAN's is typically off by a factor of 1.6, either way. Both missed our pass mark of 1.5. Defects nearly always lower the conductivity, so the tally of signs says little here."], "members": [{"member": "a charge of +2", "note": "It's at 2a (0, 0, 0.1874). In r²SCAN the guest has moved 1.0 Å off the site of the C that it replaces, so it isn't a plain substitution.", "r²SCAN": 4.39, "HSE06": 4.32}, {"member": "a charge of +1", "note": "It's at 2a (0, 0, 0.1874). In r²SCAN the guest has moved 1.1 Å off the site of the C that it replaces, so it isn't a plain substitution, and is more like an interstitial beside a vacancy.", "r²SCAN": 4.93, "HSE06": 4.72, "PBEsol": 6.4}, {"member": "a charge of 0", "note": "It's at 2a (0, 0, 0.1874). In r²SCAN the guest has moved 1.1 Å off the site of the C that it replaces, so it isn't a plain substitution, and is more like an interstitial beside a vacancy.", "r²SCAN": 4.65, "HSE06": 4.34, "PBEsol": 5.1}], "agreement": {"all methods": {"on_each_member's_sign": {"agree": 3, "disagree": 0}, "on_each_pair's_order": {"agree": 3, "disagree": 0}}, "HSE06 against r²SCAN": {"on_each_member's_sign": {"agree": 3, "disagree": 0}, "on_each_pair's_order": {"agree": 3, "disagree": 0}, "mean_difference": -0.197, "mean_absolute_difference_as_percent_of_the_mean_size": 4.2, "mean_absolute_difference_in_changes_between_members_as_percent_of_their_mean_size": 44.4}, "PBEsol against r²SCAN": {"on_each_member's_sign": {"agree": 2, "disagree": 0}, "on_each_pair's_order": {"agree": 1, "disagree": 0}, "mean_difference": 0.96, "mean_absolute_difference_as_percent_of_the_mean_size": 20.0, "mean_absolute_difference_in_changes_between_members_as_percent_of_their_mean_size": 364.3}}}, {"quantity": "the fall in the conductivity, as a mean over directions, at 300 K with 1e20 defects per cm³, in per cent", "methods_and_checks": ["Each value is from VASP's force constants in that method, our T-matrix for one defect, and phono3py's Boltzmann equation, with our own sum over the three lowest branches. HSE06 and PBEsol take part of their force constants from r²SCAN, so the three aren't independent. Scattering by free carriers is left out, and for dopants that give them the measured added resistivity is typically four times r²SCAN's. For other impurities r²SCAN's is typically off by a factor of 1.6, either way. Both missed our pass mark of 1.5. Defects nearly always lower the conductivity, so the tally of signs says little here."], "members": [{"member": "a charge of +2", "note": "It's at 2a (0, 0, 0.1874). In r²SCAN the guest has moved 1.0 Å off the site of the C that it replaces, so it isn't a plain substitution.", "r²SCAN": 64.4, "HSE06": 66.2}, {"member": "a charge of +1", "note": "It's at 2a (0, 0, 0.1874). In r²SCAN the guest has moved 1.1 Å off the site of the C that it replaces, so it isn't a plain substitution, and is more like an interstitial beside a vacancy.", "r²SCAN": 67.0, "HSE06": 68.2, "PBEsol": 72.6}, {"member": "a charge of 0", "note": "It's at 2a (0, 0, 0.1874). In r²SCAN the guest has moved 1.1 Å off the site of the C that it replaces, so it isn't a plain substitution, and is more like an interstitial beside a vacancy.", "r²SCAN": 65.7, "HSE06": 66.3, "PBEsol": 67.9}], "agreement": {"margin": 1.0, "all methods": {"on_each_member's_sign": {"agree": 3, "disagree": 0}, "on_each_pair's_order": {"agree": 2, "disagree": 0, "too_close_to_tell": 1}}, "HSE06 against r²SCAN": {"on_each_member's_sign": {"agree": 3, "disagree": 0}, "on_each_pair's_order": {"agree": 2, "disagree": 0, "too_close_to_tell": 1}, "mean_difference": 1.2, "mean_absolute_difference_as_percent_of_the_mean_size": 1.8, "mean_absolute_difference_in_changes_between_members_as_percent_of_their_mean_size": 46.2}, "PBEsol against r²SCAN": {"on_each_member's_sign": {"agree": 2, "disagree": 0}, "on_each_pair's_order": {"agree": 1, "disagree": 0}, "mean_difference": 3.9, "mean_absolute_difference_as_percent_of_the_mean_size": 5.9, "mean_absolute_difference_in_changes_between_members_as_percent_of_their_mean_size": 261.5}}}, {"quantity": "the guest's mean stiffness against being moved alone, as a change in per cent from that of the atom that it replaces", "methods_and_checks": ["Each value is from VASP's force constants in that method, our T-matrix for one defect, and phono3py's Boltzmann equation, with our own sum over the three lowest branches. HSE06 and PBEsol take part of their force constants from r²SCAN, so the three aren't independent. Scattering by free carriers is left out, and for dopants that give them the measured added resistivity is typically four times r²SCAN's. For other impurities r²SCAN's is typically off by a factor of 1.6, either way. Both missed our pass mark of 1.5."], "members": [{"member": "a charge of +2", "note": "It's at 2a (0, 0, 0.1874). In r²SCAN the guest has moved 1.0 Å off the site of the C that it replaces, so it isn't a plain substitution.", "r²SCAN": -38.0, "HSE06": -42.0}, {"member": "a charge of +1", "note": "It's at 2a (0, 0, 0.1874). In r²SCAN the guest has moved 1.1 Å off the site of the C that it replaces, so it isn't a plain substitution, and is more like an interstitial beside a vacancy.", "r²SCAN": -21.0, "HSE06": -26.0, "PBEsol": -23.0}, {"member": "a charge of 0", "note": "It's at 2a (0, 0, 0.1874). In r²SCAN the guest has moved 1.1 Å off the site of the C that it replaces, so it isn't a plain substitution, and is more like an interstitial beside a vacancy.", "r²SCAN": -7.0, "HSE06": -9.0, "PBEsol": -10.0}], "agreement": {"margin": 2.0, "all methods": {"on_each_member's_sign": {"agree": 3, "disagree": 0}, "on_each_pair's_order": {"agree": 3, "disagree": 0}}, "HSE06 against r²SCAN": {"on_each_member's_sign": {"agree": 3, "disagree": 0}, "on_each_pair's_order": {"agree": 3, "disagree": 0}, "mean_difference": -3.67, "mean_absolute_difference_as_percent_of_the_mean_size": 16.7, "mean_absolute_difference_in_changes_between_members_as_percent_of_their_mean_size": 9.7}, "PBEsol against r²SCAN": {"on_each_member's_sign": {"agree": 2, "disagree": 0}, "on_each_pair's_order": {"agree": 1, "disagree": 0}, "mean_difference": -2.5, "mean_absolute_difference_as_percent_of_the_mean_size": 17.9, "mean_absolute_difference_in_changes_between_members_as_percent_of_their_mean_size": 7.1}}}]}